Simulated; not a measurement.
{"formula": "Ba2SrAl2P4", "space_group": "C2/m", "property": "orbital make-up of the electronic states", "method": {"name": "r²SCAN+rVV10, with Löwdin's projections of the states", "program": "our DFT code", "known_error": "In our tests on 61 crystals, our DFT code and VASP agreed within 0.05 eV on a centre and 1 point on a share nine times in ten, but another choice of orbitals often changes a share by 10 to 60% of itself, and typically moves a centre by 0.1 eV, or by 0.3 for an early metal's d and 0.7 for a metal's p."}, "notes": ["Our DFT code projects the states on free atoms' orbitals, made orthogonal by Löwdin's method, and our own script averages over energy, so counts and shares are approximate.", "A shell's centre is the mean energy of the middle 80% of its filled states, over all its element's atoms, and its marks are the means around their 10% and 90% points. Its count includes its share of the bonds, so a formally empty shell has one too.", "Energies are from the valence-band top, and states are counted down to −17 eV. A shell may have gaps between its marks, so its centre is a mean and needn't be a level. Weight in a distant band can pull a mark far out, and the centre too.", "The shares of the highest filled and the lowest empty state are means over any states that are degenerate with them. Those within 0.3 eV can differ, since a flatter band nearby can outweigh that state.", "The rest of the states lies in shells that aren't named, such as most elements' outer s, or in no orbital, as between the atoms. Most metals' empty p shells aren't projected on, so their neighbours' counts and shares take in part of that weight.", "The empty d shells of Ba and Sr are projected on for the shares, and not for the counts.", "The d shells of Ba and Sr are wide enough to take in part of the neighbours' states, so their weight in the filled states can be too high.", "These states are calculated without spin–orbit coupling, which would split Ba 5p."], "caution": "The crystal's structure or ground state is in some doubt; see the notes after the results.", "structure": {"cell": {"a": 15.961, "b": 4.06, "c": 7.732, "beta": 111.05}, "sites": [["Ba", "4i", 0.1235, 0, 0.5438], ["Sr", "2a", 0, 0, 0], ["Al", "4i", 0.3275, 0, 0.0269], ["P", "4i", 0.2125, 0, 0.1707], ["P", "4i", 0.4684, 0, 0.2558]], "relaxed_in": "r²SCAN+rVV10", "starting_structure": "a calculated one from the Alexandria database"}, "values": {"filled_shells": {"Ba 5p": {"electrons_per_atom": 6.0, "centre_eV": -13.51, "lower_mark_eV": -13.9, "upper_mark_eV": -12.7}, "Al 3p": {"electrons_per_atom": 1.9, "centre_eV": null, "lower_mark_eV": null, "upper_mark_eV": -1.9}, "P 3p": {"electrons_per_atom": 4.5, "centre_eV": -2.16, "lower_mark_eV": -4.7, "upper_mark_eV": -0.7}}, "shares_within_0.3_eV_of_the_valence_band_top_percent": {"P 3p": 80, "Ba 5d": 12, "Al 3p": 2, "Sr 4d": 2, "the rest": 5}, "shares_within_0.3_eV_of_the_conduction_band_bottom_percent": {"Ba 5d": 42, "Al 3p": 22, "Sr 4d": 9, "P 3p": 3, "the rest": 23}, "shares_of_the_highest_filled_state_percent": {"P 3p": 84, "Ba 5d": 10, "Al 3p": 2, "the rest": 4}, "shares_of_the_lowest_empty_state_percent": {"Ba 5d": 43, "Al 3p": 21, "Sr 4d": 12, "P 3p": 1, "the rest": 23}}, "ground_state": {"method": "r²SCAN+rVV10", "program": "our DFT code", "energy_above_hull_meV_per_atom": 30, "magnetic_order": "none"}, "notes_on_the_results": {"notes": ["Part of Al 3p lies far down, among the s bands, which pull its lower mark down to −11.0 eV, and can pull its centre too, which comes out at −5.40 eV, so neither is given as a value.", "The highest energy at which Ba 5p holds most of the states is −13.12 eV, and the next band begins 1.30 eV above that.", "The remaining notes are on the crystal's structure and ground state.", "At its size, the gap in r²SCAN+rVV10 is typically 20 to 40% too narrow, by our tests, and can be under half the real one."]}, "run_times": {"this_property": ["Our DFT code, r²SCAN+rVV10 single point with density of states, 2 runs (9 atoms, 256 k-points, 1,568-point k-mesh for the density of states): 33 to 45 s each on 16 vCPUs (AMD EPYC).", "Of these, the runs added for the analysis of the shells (methods run: r²SCAN+rVV10) used 12 vCPU-minutes.", "Of these, the runs added for the analysis of the band edges (methods run: r²SCAN+rVV10) used 8.8 vCPU-minutes.", "A calculation may also rest on runs that weren't added for it."]}}